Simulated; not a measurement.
{"material": "Pb(111) on Sn-ended CaSnO₃(010) (orthorhombic perovskite structure)", "family": "metal films on oxides and halides", "design": {"metal": "Pb(111)", "substrate": "CaSnO3(010):Sn"}, "interface": "Pb(111) on Sn-ended CaSnO₃(010) (orthorhombic perovskite structure)", "metal_structure": "fcc", "model": "A clean film on a clean face, at 0 K. It is strained to a common cell with at least six of its atoms to a layer, and never to a smaller one or a multiple of that, even where the two lattices match, so it usually meets the face at many different sites. The work of adhesion is the work to part them, or twice the metal's surface energy if that is less. The contact angle follows from it by the Young–Dupré equation.", "method": "r²SCAN+rVV10 with PAW at 450 eV, in the DFT code. The learned potential PET-MAD searched for the face's reconstruction and the film's placing, and DFT relaxed the lowest that it found, with the ceramic's lower half held and the film's outer layers rigid. There is no dipole correction. Each material's crystal and surface energy, and an insulator's band edges, were calculated once beforehand, and aren't among this design's timed runs.", "check_against_measurements": {"summary": "The work of adhesion was compared with published wetting, mostly read at second hand (Harding 1970, Ogino 1973, Li 1992, Gladkikh 2015, and others). Nearly all is of liquid drops, whose works were divided by 0.78, the median ratio of the liquids' measured tensions to the calculated surface energies. On 46 pairs, changes were 0.73 J/m² off, against 0.84 for predicting none, but changes of substrate alone were no better than predicting none, and Fe, Co and Ni on silica came out about 1 J/m² too low. So the least change is supported only for a change of metal. A single contact angle, fitted to all pairs, does better, at 0.60. Pairs that reacted in the laboratory were left out, though some are allowed here, such as Ti on MgO. The angle was not scored, and the height and the barrier are unchecked. Three pairs that were found later, on Y₂O₃ and BaTiO₃, were missed by 0.4 to 0.6 J/m², and leave those figures nearly as they are. Only 16 of the listed crystals were compared, so the rest are unchecked, as are films of Sb, Bi and compounds.", "properties": {"work of adhesion": {"bar": "missed, with an error in a change of 0.73 J/m² where at most 0.45 was allowed, and 73% of signs right where 80% were needed", "least_change_taken_as_resolved": "0.8 J/m²"}}, "failed": {"a work of adhesion's change between two substrates": "an error in a change of 0.68 J/m², against a bar of 0.45 and 0.60 for predicting no change"}}, "warnings": ["This face's ending names its highest atoms, or an ionic crystal's highest cation, which needn't make up its whole outer plane."], "work_of_adhesion_J_per_m2": 0.89, "work_to_part_J_per_m2": 0.89, "work_to_part_before_sides_relax_J_per_m2": 1.22, "work_to_part_by_PET_MAD_J_per_m2": 0.62, "given_back_as_sides_relax_J_per_m2": {"film": 0.15, "ceramic": 0.18}, "contact_angle_degrees": 23, "metal_surface_energy_J_per_m2": 0.47, "ceramic_surface_energy_mean_of_both_faces_J_per_m2": 1.57, "first_layer_above_highest_ceramic_atom_angstrom": 2.33, "first_layer_to_nearest_ceramic_atom": {"Pb–Ca": {"least_angstrom": 4.45, "mean_angstrom": 4.96, "film_atoms": 6, "film_atoms_near_the_least": 2, "near_means_within_angstrom": 0.35}, "Pb–O": {"least_angstrom": 2.42, "mean_angstrom": 2.81, "film_atoms": 6, "film_atoms_near_the_least": 4, "near_means_within_angstrom": 0.35}, "Pb–Sn": {"least_angstrom": 3.15, "mean_angstrom": 3.31, "film_atoms": 6, "film_atoms_near_the_least": 6, "near_means_within_angstrom": 0.35}}, "in_the_top_angstrom_of_a_cell_of_the_bare_face": "4 O and 2 Sn", "area_angstrom2": 62.3, "film_principal_strains": [0.0463, -0.0654], "angle_as_laid_between_film_shortest_in_plane_bond_and_face_shortest_repeat_degrees": 0.0, "k_mesh": [5, 3, 1], "electron_barrier_with_HSE06_edges_eV": 1.09, "ceramic_HSE06_gap_on_its_mesh_eV": 4.28, "barrier_range_over_the_middle_atoms_eV": 0.11, "barrier_definition": "The bulk's HSE06 conduction edge, lined up on the electrostatic potential at the slab's middle atoms, less the slab's r²SCAN+rVV10 Fermi level. The range is the span of those atoms' line-ups. That span is between single sites of a thin, relaxed slab, and isn't the mean's error. In 173 test designs the innermost atoms alone moved the mean by at most about 0.25 eV.", "bulk_HSE06_and_r2SCAN_edges_seconds_on_16_CPUs": 194, "crystals": ["CaSnO₃ is indexed in Pnma, with a = 5.670 Å, b = 7.870 Å, c = 5.498 Å, as DFT relaxed it. It started from the Crystallography Open Database's entry 9015404, which PET-MAD relaxed first."], "structure_relaxed_by_PET_MAD": {"cell_angstrom": [[0.0, 5.67, 0.0], [-10.995, 0.0, 0.0], [0.0, 0.0, 36.56]], "elements": ["Ca", "Ca", "Ca", "Ca", "O", "O", "O", "O", "O", "O", "O", "O", "Sn", "Sn", "Sn", "Sn", "O", "O", "O", "O", "Ca", "Ca", "Ca", "Ca", "O", "O", "O", "O", "O", "O", "O", "O", "Sn", "Sn", "Sn", "Sn", "O", "O", "O", "O", "Ca", "Ca", "Ca", "Ca", "O", "O", "O", "O", "O", "O", "O", "O", "Sn", "Sn", "Sn", "Sn", "O", "O", "O", "O", "Ca", "Ca", "Ca", "Ca", "O", "O", "O", "O", "O", "O", "O", "O", "Sn", "Sn", "Sn", "Sn", "O", "O", "O", "O", "Pb", "Pb", "Pb", "Pb", "Pb", "Pb", "Pb", "Pb", "Pb", "Pb", "Pb", "Pb", "Pb", "Pb", "Pb", "Pb", "Pb", "Pb", "Pb", "Pb", "Pb", "Pb", "Pb", "Pb"], "positions_angstrom": [[-2.626, 0.36, 5.681], [-8.124, 0.36, 5.681], [-5.625, 3.195, 5.681], [-0.128, 3.195, 5.681], [-2.274, 2.606, 5.5], [-7.772, 2.606, 5.5], [-0.48, 5.441, 5.5], [-5.977, 5.441, 5.5], [-3.784, 4.588, 7.066], [-9.282, 4.588, 7.066], [-4.467, 1.754, 7.066], [-9.965, 1.754, 7.066], [-2.768, 2.85, 7.451], [-8.265, 2.85, 7.451], [-5.483, 0.015, 7.451], [-10.981, 0.015, 7.451], [-1.702, 1.109, 7.883], [-7.2, 1.109, 7.883], [-1.052, 3.944, 7.883], [-6.549, 3.944, 7.883], [-2.675, 5.36, 9.44], [-8.173, 5.36, 9.44], [-0.076, 2.525, 9.439], [-5.574, 2.525, 9.439], [-3.317, 3.057, 9.436], [-8.814, 3.057, 9.436], [-4.932, 0.222, 9.436], [-10.43, 0.222, 9.436], [-1.081, 3.97, 10.986], [-6.579, 3.97, 10.986], [-1.669, 1.135, 10.986], [-7.166, 1.135, 10.986], [-5.497, 5.67, 11.4], [-10.994, 5.67, 11.4], [-2.751, 2.834, 11.4], [-8.248, 2.834, 11.4], [-4.414, 1.697, 11.836], [-9.912, 1.697, 11.836], [-3.832, 4.532, 11.836], [-9.33, 4.532, 11.836], [-2.82, 0.302, 13.364], [-8.332, 0.305, 13.361], [-5.418, 3.139, 13.357], [-10.928, 3.136, 13.363], [-2.187, 2.625, 13.398], [-7.681, 2.631, 13.387], [-0.564, 5.458, 13.398], [-6.07, 5.463, 13.385], [-3.834, 4.543, 14.939], [-9.321, 4.567, 14.971], [-4.429, 1.731, 14.962], [-9.917, 1.709, 14.942], [-2.755, 2.853, 15.372], [-8.254, 2.848, 15.345], [-5.497, 0.012, 15.342], [-0.004, 0.018, 15.374], [-1.654, 1.174, 15.827], [-7.144, 1.174, 15.811], [-1.104, 4.008, 15.832], [-6.608, 4.011, 15.812], [-2.599, 5.379, 17.374], [-8.203, 5.389, 17.294], [-0.156, 2.545, 17.381], [-5.56, 2.553, 17.291], [-3.32, 3.063, 17.402], [-8.887, 3.056, 17.323], [-4.859, 0.227, 17.315], [-10.444, 0.226, 17.404], [-1.172, 4.049, 18.9], [-6.643, 4.036, 18.797], [-1.596, 1.216, 18.9], [-7.107, 1.198, 18.796], [-5.479, 5.649, 19.208], [-10.972, 5.644, 19.387], [-2.793, 2.81, 19.384], [-8.269, 2.814, 19.221], [-4.568, 1.746, 19.789], [-9.898, 1.745, 19.852], [-3.862, 4.58, 19.859], [-9.192, 4.586, 19.785], [-5.84, 7.934, 21.858], [-4.087, 5.034, 22.256], [-9.716, 7.869, 22.242], [-7.964, 5.098, 21.866], [-13.268, 7.912, 22.426], [-11.536, 5.075, 22.421], [-6.067, 4.367, 25.122], [-4.231, 7.225, 25.129], [-9.632, 4.387, 25.134], [-7.792, 7.202, 25.124], [-13.368, 4.388, 25.297], [-11.495, 7.22, 25.279], [-6.027, 6.54, 28.2], [-4.194, 3.705, 28.2], [-9.692, 6.54, 28.2], [-7.859, 3.705, 28.2], [-13.357, 6.54, 28.2], [-11.524, 3.705, 28.2], [-6.027, 8.43, 31.06], [-4.194, 5.595, 31.06], [-9.692, 8.43, 31.06], [-7.859, 5.595, 31.06], [-13.357, 8.43, 31.06], [-11.524, 5.595, 31.06]]}, "structure_relaxed_by_DFT": {"cell_angstrom": [[0.0, 5.67, 0.0], [-10.995, 0.0, 0.0], [0.0, 0.0, 36.56]], "elements": ["Ca", "Ca", "Ca", "Ca", "O", "O", "O", "O", "O", "O", "O", "O", "Sn", "Sn", "Sn", "Sn", "O", "O", "O", "O", "Ca", "Ca", "Ca", "Ca", "O", "O", "O", "O", "O", "O", "O", "O", "Sn", "Sn", "Sn", "Sn", "O", "O", "O", "O", "Ca", "Ca", "Ca", "Ca", "O", "O", "O", "O", "O", "O", "O", "O", "Sn", "Sn", "Sn", "Sn", "O", "O", "O", "O", "Ca", "Ca", "Ca", "Ca", "O", "O", "O", "O", "O", "O", "O", "O", "Sn", "Sn", "Sn", "Sn", "O", "O", "O", "O", "Pb", "Pb", "Pb", "Pb", "Pb", "Pb", "Pb", "Pb", "Pb", "Pb", "Pb", "Pb", "Pb", "Pb", "Pb", "Pb", "Pb", "Pb", "Pb", "Pb", "Pb", "Pb", "Pb", "Pb"], "positions_angstrom": [[-2.626, 0.36, 5.681], [-8.124, 0.36, 5.681], [-5.625, 3.195, 5.681], [-0.128, 3.195, 5.681], [-2.274, 2.606, 5.5], [-7.772, 2.606, 5.5], [-0.48, 5.441, 5.5], [-5.977, 5.441, 5.5], [-3.784, 4.588, 7.066], [-9.282, 4.588, 7.066], [-4.467, 1.754, 7.066], [-9.965, 1.754, 7.066], [-2.768, 2.85, 7.451], [-8.265, 2.85, 7.451], [-5.483, 0.015, 7.451], [-10.981, 0.015, 7.451], [-1.702, 1.109, 7.883], [-7.2, 1.109, 7.883], [-1.052, 3.944, 7.883], [-6.549, 3.944, 7.883], [-2.675, 5.36, 9.44], [-8.173, 5.36, 9.44], [-0.076, 2.525, 9.439], [-5.574, 2.525, 9.439], [-3.317, 3.057, 9.436], [-8.814, 3.057, 9.436], [-4.932, 0.222, 9.436], [-10.43, 0.222, 9.436], [-1.081, 3.97, 10.986], [-6.579, 3.97, 10.986], [-1.669, 1.135, 10.986], [-7.166, 1.135, 10.986], [-5.497, 5.67, 11.4], [-10.994, 5.67, 11.4], [-2.751, 2.834, 11.4], [-8.248, 2.834, 11.4], [-4.414, 1.697, 11.836], [-9.912, 1.697, 11.836], [-3.832, 4.532, 11.836], [-9.33, 4.532, 11.836], [-2.822, 0.308, 13.373], [-8.327, 0.31, 13.37], [-5.421, 3.145, 13.368], [-10.926, 3.143, 13.373], [-2.184, 2.62, 13.381], [-7.68, 2.623, 13.373], [-0.568, 5.455, 13.38], [-6.068, 5.458, 13.372], [-3.84, 4.532, 14.911], [-9.33, 4.55, 14.93], [-4.42, 1.715, 14.928], [-9.91, 1.696, 14.913], [-2.753, 2.847, 15.356], [-8.255, 2.842, 15.337], [-5.496, 0.008, 15.336], [-0.003, 0.012, 15.357], [-1.665, 1.153, 15.787], [-7.156, 1.154, 15.772], [-1.092, 3.988, 15.788], [-6.595, 3.99, 15.772], [-2.615, 5.373, 17.361], [-8.196, 5.38, 17.293], [-0.141, 2.539, 17.365], [-5.559, 2.545, 17.293], [-3.313, 3.062, 17.355], [-8.876, 3.061, 17.297], [-4.874, 0.228, 17.295], [-10.444, 0.226, 17.357], [-1.164, 4.054, 18.847], [-6.638, 4.041, 18.755], [-1.601, 1.22, 18.846], [-7.117, 1.203, 18.754], [-5.493, 5.656, 19.205], [-10.98, 5.652, 19.342], [-2.781, 2.818, 19.34], [-8.26, 2.82, 19.21], [-4.571, 1.794, 19.698], [-9.936, 1.774, 19.756], [-3.822, 4.609, 19.76], [-9.191, 4.626, 19.698], [-5.833, 7.953, 21.728], [-4.032, 5.03, 22.137], [-9.775, 7.869, 22.129], [-7.968, 5.117, 21.741], [-13.264, 7.882, 22.392], [-11.54, 5.05, 22.387], [-6.068, 4.404, 25.076], [-4.291, 7.229, 25.01], [-9.564, 4.398, 25.018], [-7.786, 7.242, 25.08], [-13.37, 4.368, 25.162], [-11.48, 7.204, 25.155], [-6.015, 6.511, 27.993], [-4.182, 3.676, 27.993], [-9.68, 6.511, 27.993], [-7.848, 3.676, 27.993], [-13.345, 6.511, 27.993], [-11.513, 3.676, 27.993], [-6.015, 8.401, 30.854], [-4.183, 5.566, 30.854], [-9.68, 8.401, 30.854], [-7.848, 5.566, 30.854], [-13.345, 8.401, 30.854], [-11.513, 5.566, 30.854]]}, "run_times": ["search of a film's placings with PET-MAD (104 atoms): 73 s on 16 vCPUs (Intel Xeon).", "r²SCAN+rVV10 relaxation of a slab, 5 runs (24 to 104 atoms): 47 to 478 s each on 16 vCPUs (AMD EPYC, Intel Xeon).", "r²SCAN+rVV10 levels of a slab (104 atoms): 119 s on 16 vCPUs (Intel Xeon)."]}